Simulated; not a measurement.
{"formula": "Ni3Pt", "space_group": "Imm2", "property": "electric field gradients and quadrupole couplings", "method": {"name": "r²SCAN", "program": "our DFT code", "known_error": "These runs use our DFT code's usual PAW data, as the ground state did."}, "notes": ["The gradients are for atoms at rest. Vzz is the tensor's principal value of largest size. A coupling is the size of eQVzz/h, for the isotope's tabulated quadrupole moment Q (Stone, IAEA, INDC(NDS)-0833, 2021). A site's number counts its element's sites in the structure's order.", "Spin–orbit coupling is left out, which can move the gradients at and beside Pt. In our tests it moved some heavy elements' by next to nothing, and Bi's in Bi₂Se₃ by over half.", "We haven't compared a gradient at Pt with measurement, so the known error doesn't cover it.", "The gradients are those of the magnetic state, whose order, uneven filling of the orbitals or slight distortion can give a site a gradient or an asymmetry that the structure's symmetry forbids. Where it makes a site's atoms differ, the largest is given. An NQR line leaves out the hyperfine field of that order, which would split it.", "The remaining notes are on the crystal's structure and ground state.", "r²SCAN can give a metal moments that are too large, or that the real one lacks, and can choose the wrong order."], "caution": "Some of these results are doubtful; see the notes after them.", "structure": {"cell": {"a": 2.629, "b": 8.329, "c": 4.389}, "sites": [["Ni", "2a", 0, 0, 0], ["Ni", "4d", 0, 0.2542, 0.341], ["Pt", "2b", 0, 0.5, 0.9959]], "relaxed_in": "r²SCAN", "starting_structure": "a calculated one from the Alexandria database"}, "values": {"sites": {"Ni1": {"Vzz_1e21_V_per_m2": 2.77, "asymmetry": 0.27, "isotope": "61Ni", "quadrupole_coupling_size_MHz": 10.9, "highest_NQR_line_MHz": 5.49}, "Ni2": {"Vzz_1e21_V_per_m2": 1.12, "asymmetry": 0.53, "isotope": "61Ni", "quadrupole_coupling_size_MHz": 4.39, "highest_NQR_line_MHz": 2.29}, "Pt": {"Vzz_1e21_V_per_m2": -7.72, "asymmetry": 0.49, "Vzz_axis": "along a (towards a neighbouring Pt)"}}}, "ground_state": {"method": "r²SCAN", "program": "our DFT code", "energy_above_hull_meV_per_atom": 74, "magnetic_order": "ferromagnetic"}, "notes_on_the_results": {"notes": ["By Löwdin's projections in our DFT code, Pt's d orbitals hold 9.03 electrons, and dxy + dx²−y² − (dxz + dyz)/2 − dz² is +0.06, with z along the axis of Vzz. These counts move charge from anions to cations, so they compare only between sites with like neighbours, and to about 0.03 electron. A positive imbalance makes Vzz more positive, but uneven p orbitals, which aren't counted, often outweigh it.", "The gradient at Pt is what is left of large parts that cancel.", "The gradient at Ni1 and Ni2 is less sure than the known error says. In our repeats of gradients over 0.3 × 10²¹ V/m² that passed our other checks, our DFT code's and VASP's sizes differed by over a quarter at 17 of 48 sites of Ni, against 4% of the sites of most other elements.", "At Ni1 and Ni2, a coarser mesh of k-points may change the gradient by up to a quarter, or by 0.04 × 10²¹ V/m² where it is small.", "The remaining notes are on the crystal's structure and ground state.", "The crystal lies 74 meV per atom above another structure of this formula, one from the Materials Project in space group Pm-3m."]}, "run_times": {"this_property": ["Our DFT code, r²SCAN single point with electric field gradients (4 atoms, 21,952 k-points, spin-polarised): 2.7 min on 16 vCPUs (Intel Xeon).", "Our DFT code, r²SCAN single point with electric field gradients on a coarser k-mesh as a check (4 atoms, 8,232 k-points, spin-polarised): 2.5 min on 16 vCPUs (Intel Xeon).", "Our DFT code, r²SCAN single point (4 atoms, 5,184 k-points, spin-polarised): 2.0 min on 16 vCPUs (AMD EPYC).", "Together these used 1.9 vCPU-hours."]}}